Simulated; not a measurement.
{"formula": "Ba5Ta4O15", "space_group": "P-3m1", "property": "the band gap as a Kohn–Sham gap plus an explicit derivative discontinuity", "method": {"name": "the GLLB-SC potential, starting from the crystal as relaxed in r²SCAN", "program": "GPAW 26.7.0", "run_in": "GLLB-SC", "in_general": "Kuisma and colleagues' potential (2010) models exact exchange, and jumps when an electron is added. It runs self-consistently on the ground state's structure, in any antiferromagnetic order, without spin–orbit coupling. Against measured gaps (Tran and Blaha's list, 2017), at measured cells, ours err by 0.35 eV without bias for 29 common s–p semiconductors. They average 0.8 eV too high for 19 wide-gap insulators, and 0.9 too low for four copper(I) compounds. GPAW gives the levels and the discontinuity, and our own scripts find the band edges. Any check in JDFTx uses pseudopotentials from an atomic solver of our own, since it can't read GPAW's files."}, "values": {"band_gap_in_GLLB-SC_in_eV": 5.37, "excess_of_the_least_direct_gap_over_the_band_gap_in_GLLB-SC_in_eV": 0.01}, "structure": {"cell": {"a": 5.8, "c": 11.85}, "sites": [["Ba", "1a", 0, 0, 0], ["Ba", "2d", "1/3", "2/3", 0.2114], ["Ba", "2d", "1/3", "2/3", 0.5681], ["Ta", "2c", 0, 0, 0.3137], ["Ta", "2d", "1/3", "2/3", 0.8962], ["O", "3e", 0.5, 0, 0], ["O", "6i", 0.1633, 0.8367, 0.3859], ["O", "6i", 0.1689, 0.8311, 0.8093]], "relaxed_in": "r²SCAN", "starting_structure": "a measured one from the Crystallography Open Database"}, "notes_on_the_results": {"notes": ["Band gap in GLLB-SC, by GPAW, on the structure that r²SCAN gave: 5.37 eV, indirect, from A to Γ. At their nearest, the two edges' k-points lie 0.27 Å⁻¹ apart. The least direct gap is 5.38 eV, at A.", "The Kohn–Sham levels lie 4.17 eV apart, and the derivative discontinuity raises the empty ones by 1.21 eV.", "Band gap in r²SCAN itself, by our DFT code in the ground state: 3.62 eV, indirect, from A to Γ."]}, "run_times": {"this_calculation": ["GPAW, GLLB-SC ground state and band-edge search (24 atoms, 36 k-points): 14 min on 16 vCPUs (AMD EPYC)."]}}